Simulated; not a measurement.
{"formula": "Zr3CuZn8", "space_group": "R3m", "property": "Bader charges", "method": {"name": "r²SCAN, with Bader's analysis of the density", "program": "our DFT code", "known_error": "In our tests on over 100 crystals, our DFT code's and VASP's mean charges of an element differed by 0.01 e in the median, and by about 0.3 e at most, in perchlorates, where our DFT code's match a calculation with all the electrons."}, "notes": ["Sites are numbered by element in the order of the structure's list, and are given only where an element's atoms differ by 0.05 e or more.", "A Bader charge is not an oxidation state: in a salt it's usually smaller, and in an alloy it also counts how the atoms share the space.", "Our own script averages the atoms' charges, and gives any maximum of the density on a bond between two like atoms of a non-metal or metalloid to those atoms.", "Electrons between the atoms, as in an electride, count as an atom's unless the density has a maximum there.", "The remaining notes are on the crystal's structure and ground state.", "r²SCAN can give a metal moments that are too large, or that the real one lacks, and can choose the wrong order."], "structure": {"cell": {"a": 5.112, "c": 25.169}, "sites": [["Zr", "3a", 0, 0, 0], ["Zr", "3a", 0, 0, 0.1276], ["Zr", "3a", 0, 0, 0.5061], ["Cu", "3a", 0, 0, 0.6294], ["Zn", "3a", 0, 0, 0.3152], ["Zn", "3a", 0, 0, 0.8149], ["Zn", "9b", 0.1662, 0.8338, 0.3976], ["Zn", "9b", 0.1662, 0.8338, 0.8989]], "relaxed_in": "r²SCAN", "starting_structure": "a calculated one from the Alexandria database"}, "values": {"mean_charges_e": {"Zr": 1.22, "Cu": -0.19, "Zn": -0.44}, "charges_of_unlike_sites_e": {"Zr1": 1.37, "Zr2": 1.15, "Zr3": 1.16, "Zn1": -0.33, "Zn2": -0.56, "Zn3": -0.46, "Zn4": -0.41}, "mean_basin_volumes_Å3": {"Zr": 16.2, "Cu": 16.4, "Zn": 15.6}}, "ground_state": {"method": "r²SCAN", "program": "our DFT code", "energy_above_hull_meV_per_atom": 84, "magnetic_order": "ferromagnetic"}, "run_times": {"this_property": ["Our DFT code, r²SCAN single point with Bader charges (12 atoms, 512 k-points, spin-polarised): 2.1 min on 16 vCPUs (Intel Xeon)."]}}